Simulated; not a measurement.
{"formula": "Sr2MnNbO6", "space_group": "I4/m", "property": "surface energy and work function", "of": {"face": "(1 0 0)", "termination": "2 O, with Sr2MnNbO2 at 1.23 Å beneath it as cut"}, "method": {"name": "r²SCAN on a slab", "program": "dft", "known_error": "In our r²SCAN tests on four faces of Fe and Ni, work functions were 0.25 to 1.0 eV too low, and Fe's mean surface energy matched measurement; other magnets' are untested."}, "notes": ["The slab was started in the crystal's magnetic order, and no other was tried at the face.", "The surface stress is rough: in our test on one face of a metal, it went from 0.8 to 1.9 N/m with the mesh and the thickness.", "The moments are sizes, for each element's outermost atoms, however deep those lie. Each is within a sphere whose radius is about 0.4 of its atom's shortest bond, so a change in that bond at the face changes the value by that alone.", "The cut breaks 27.3 Sr–O (2.83 to 2.98 Å), 4.5 Mn–O (2.07 Å) and 4.5 Nb–O (1.97 Å) bonds per nm², for the two new faces together.", "The slab's atoms weren't shaken in DFT, so any distortion that orders the orbitals at the face may have been missed. In our tests with a U on six faces whose ions have a choice of orbitals, shaking lowered two surface energies, by 12 and 23%.", "The slab is bare and stoichiometric. A learned potential (PET-OMat) chose its cut and starting positions, from which r²SCAN relaxed it. A reconstruction may have been missed, and no other thickness was tried.", "The remaining notes are on the crystal's structure and ground state.", "Without a U, r²SCAN can turn an insulating oxide or halide with moments into a metal.", "r²SCAN can give a metal moments that are too large, or that the real one lacks, and can choose the wrong order."], "caution": "Some of these results are doubtful; see the notes after them.", "structure": {"cell": {"a": 5.668, "c": 7.758}, "sites": [["Sr", "4d", 0, 0.5, 0.25], ["Mn", "2a", 0, 0, 0], ["Nb", "2b", 0, 0, 0.5], ["O", "4e", 0, 0, 0.2427], ["O", "8h", 0.2235, 0.2884, 0]], "relaxed_in": "r²SCAN", "starting_structure": "a calculated one from the Materials Project", "slab": {"atoms": 80, "thickness_A": 11.3, "surface_cell": {"a": 7.76, "b": 11.34, "gamma": 90.0}}}, "values": {"surface_energy_J_per_m2": 1.02, "work_function_eV": null, "tensile_surface_stress_averaged_over_directions_N_per_m": -0.4, "outer_atoms_move_out_from_slab_middle_A": {"O": {"least": -0.28, "greatest": -0.13}}, "moment_within_spheres_of_topmost_atoms_μB": {"Mn": 2.97}, "their_moment_within_spheres_in_the_crystal_μB": {"Mn": 3.19}}, "ground_state": {"method": "r²SCAN", "program": "dft", "energy_above_hull_meV_per_atom": 7, "magnetic_order": "antiferromagnetic"}, "notes_on_the_results": {"notes": ["The crystal has next to no gap, but the slab has one of 1.28 eV, and its Fermi level is taken at the middle of that. So its levels are unreliable, and aren't given as values.", "In r²SCAN+U (U = 1.7 eV on Mn) the crystal has a gap of 0.33 eV. Here it's relaxed and cut without the U, which our slabs keep only for closed shells, or for magnets with a clear gap. The slab's d or f electrons may still have settled in other orbitals than the crystal's, which isn't checked directly.", "The remaining notes are on the crystal's structure and ground state.", "The crystal lies 7 meV per atom above another structure of this formula, one from the Materials Project in space group C2/m."]}, "run_times": {"this_property": ["The learned potential PET-OMat, first guess at the structure, which DFT may not use (20 atoms): 9 s on 4 vCPUs (AMD EPYC).", "The learned potential PET-OMat, screening and relaxations of candidate slabs, 4 runs: from 2.5 min (at most 96 atoms, 1 face) to 7.2 min (at most 166 atoms, 6 faces) on 16 vCPUs, summing to 17 min.", "r²SCAN relaxation in a fixed cell, 4 runs (spin-polarised, cell with vacuum): from 2.5 min (40 atoms, 49 k-points, 9 steps) to 8.6 min (60 atoms, 28 k-points, 15 steps) on 16 vCPUs (AMD EPYC), summing to 20 min.", "r²SCAN single point, 7 runs (spin-polarised): from 46 s (20 atoms, 900 k-points) to 5.2 min (60 atoms, 60 k-points, cell with vacuum) on 16 vCPUs (AMD EPYC), summing to 19 min.", "r²SCAN single point with band energies, 2 runs (spin-polarised, cell with vacuum): 3.6 min (80 atoms, 35 k-points, bands at 14 k-points) and 6.0 min (60 atoms, 60 k-points, bands at 22 k-points) on 16 vCPUs (AMD EPYC).", "Together these used 17 vCPU-hours.", "These runs were for 4 cuts of its faces together."]}}